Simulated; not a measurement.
{"formula": "Ti4VRh3", "space_group": "I4/mmm", "property": "surface energy and work function", "of": {"face": "(0 0 1)", "terminations": ["2 Ti, with VRh at 1.50 Å beneath it as cut", "2 Rh, with 2 Ti at 1.57 Å beneath it as cut"]}, "method": {"name": "r²SCAN on a slab", "program": "dft", "known_error": "In our r²SCAN tests, work functions were 0.2 eV too low on average and up to 0.7 (37 faces of 16 crystals), and five elements' mean surface energies within 21% of measurement; compounds' are untested."}, "notes": ["The surface stress is rough: in our test on one face of a metal, it went from 0.8 to 1.9 N/m with the mesh and the thickness.", "The cut breaks 42.2 Ti–Rh (2.68 to 2.70 Å), 10.5 Ti–Ti (3.14 Å), 5.3 Rh–Rh (3.06 Å) and 5.3 V–Rh (3.09 Å) bonds per nm², for the two new faces together.", "The slab's two sides differ, so its energy and stress are their means, and any pair of numbers is in the order of the terminations.", "The slab is bare and stoichiometric. A learned potential (PET-OMat) chose its cut and starting positions, from which r²SCAN relaxed it, with its middle held. A reconstruction may have been missed, and no other thickness was tried."], "values": {"mean_surface_energy_J_per_m2": 2.47, "work_function_eV": [3.66, 4.08], "mean_tensile_surface_stress_averaged_over_directions_N_per_m": 0.7, "outer_atoms_move_out_from_slab_middle_A": [{"Ti": -0.08}, {"Rh": -0.27}]}, "structure": {"cell": {"a": 4.355, "c": 12.296}, "sites": [["Ti", "8g", 0, 0.5, 0.1222], ["V", "2a", 0, 0, 0], ["Rh", "2b", 0, 0, 0.5], ["Rh", "4e", 0, 0, 0.2514]], "relaxed_in": "r²SCAN", "starting_structure": "a guess, made by putting other elements into another crystal's structure, and relaxing or resizing it with learned potentials", "slab": {"atoms": 24, "thickness_A": 18.4, "surface_cell": {"a": 4.36, "b": 4.36, "gamma": 90.0}}}, "ground_state": {"method": "r²SCAN", "program": "dft", "energy_above_hull_meV_per_atom": 0, "magnetic_order": "none"}, "notes_on_the_results": {"notes": ["Another cut of this face gives 2.27 J/m²."]}, "run_times": {"this_property": ["The learned potential PET-OMat, first guess at the structure, which DFT may not use (8 atoms): 9 s on 4 vCPUs (AMD EPYC).", "The learned potential PET-OMat, screening and relaxations of candidate slabs, 3 runs (at most 112 atoms): from 47 s (1 face) to 2.2 min (14 faces) on 16 vCPUs (AMD EPYC), summing to 3.9 min.", "r²SCAN relaxation in a fixed cell, 6 runs (cell with vacuum): from 11 s (24 atoms, 81 k-points, 4 steps) to 4.5 min (48 atoms, 30 k-points, 11 steps) on 16 vCPUs, summing to 11 min.", "r²SCAN single point, 7 runs: from 15 s (24 atoms, 169 k-points, cell with vacuum) to 3.2 min (48 atoms, 56 k-points, cell with vacuum) on 16 vCPUs, summing to 8.5 min.", "r²SCAN single point, 3 runs (8 atoms): from 43 s (1,859 k-points) to 68 s (1,664 k-points) on 4 vCPUs (AMD EPYC), summing to 2.8 min.", "Together these used 6.3 vCPU-hours.", "These runs were for 6 cuts of its faces together."]}}